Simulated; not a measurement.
{"property": "adsorption energy", "adsorbate": "F", "adsorbate_name": "fluorine atom", "adsorbate_formula": "F", "surface": "bare monoclinic WO₃(001)", "series": ["Adsorption of single atoms on bare monoclinic WO₃(001), changing the element", "Adsorption of the radicals CH3, NH2, OH and F on bare monoclinic WO₃(001), changing the element", "Adsorption of F on bare oxides, changing the oxide"], "definition": "The energy of the slab with one adsorbate, less those of the relaxed clean slab and the free adsorbate, so that a negative one means binding. It has no zero-point, thermal or spin–orbit term.", "method": "Plane-wave PAW DFT, with a dipole correction and Gaussian smearing of 0.01 eV, extrapolated to none. r²SCAN+rVV10 relaxed the slabs at a cutoff of 570 eV with a shifted 2×2 mesh. rev-vdW-DF2, RPBE-D3 and HSE06-D3 are self-consistent single points on those structures, at 510 eV. D3 is the dftd3 library's, with zero damping for RPBE and Becke–Johnson damping for HSE06. The free adsorbate is in a box, at Γ. The DFT code's cutoffs are the middle of a smooth edge, and its single points have its search for lower electronic states. Its runs with the adsorbate are spin-polarised, with the total moment held. This state may have a partly filled band, so it and the clean slab also had single points with a shifted 4×4 mesh, with a free moment, which ended at 0.5 μB. Those move its energy in r²SCAN+rVV10 only by 0.01 eV (1% of the first value), and the first mesh's values are kept.", "slab": "The slab was cut from the bulk crystal, with 4 layers of octahedra, of which the lowest 2 are held. Half of the outer W keep their upright O. Its back is bare and relaxed. Its cell has 96 O and 32 W, and one adsorbate on one side, which is 0.92 per nm².", "search": "The learned potential PET-MAD with D3 proposed poses from 64 starts and 8 further moves. DFT took a few steps in 4 trials, and went on to relax 2. The search didn't look for reactions with the surface or for sites beneath it, which may lie lower. Starts were put in contact, so a barrier may lie between the gas and a structure here.", "known_errors": "Against 25 measured energies of small molecules on bare MgO, TiO₂ and ZnO, r²SCAN+rVV10 passed our check. It missed them by 0.12 eV on average (20% of their mean), always binding too strongly, and changes between like cases by 0.08 eV (23%). The other methods' errors in the energies were 9% in rev-vdW-DF2, 17% in RPBE-D3, 24% in HSE06-D3 and 19% in ωB97M-V. None of those adsorbates had F, so this case counts as unchecked. In 76 adsorptions of molecules on silicon and, less often, its oxide and nitride, mostly weak ones, the mean differences from our values corrected to CCSD(T) were 8% (0.05 eV) for r²SCAN+rVV10, 10% for rev-vdW-DF2, 12% for ωB97M-V, 15% for RPBE-D3 and 17% for HSE06-D3. In 70 random cases, two searches that were at least as thorough as this one differed by over 0.05 eV in five (by up to 1.2 eV, or about 50%), and in a sixth only one of them found a minimum with the molecule whole. So a lower structure is missed in a few per cent or more. In 25 cases, 1.3 to 2 times the area moved the energy by 0.02 eV on average (1%), and 0.19 at most. In 27 cases on nine crystalline faces, a slab half as thick again moved it by 0.01 eV on average (1%) and 0.08 at most, but on rutile TiO₂(110) the thickness moved it by up to 0.3 eV (12%).", "notes": ["The crystal's relaxed lattice is up to 2.5% from the measured one (Acta Cryst. B 25, 1420), and the slab's W planes lie 3 to 4% further apart than in that relaxed crystal."], "doubts": ["Some of these results are doubtful; see the notes after them."], "adsorption_energy_eV": {"r²SCAN+rVV10": -1.69, "rev-vdW-DF2": -1.96, "RPBE-D3": -1.4, "HSE06-D3": -0.79}, "agreement": "The 4 functionals agree on the sign. They span 1.17 eV, or 69% of r²SCAN+rVV10's value.", "the_same_from_half_of_F2_eV": {"r²SCAN+rVV10": -0.83, "rev-vdW-DF2": -0.78, "RPBE-D3": -0.42, "HSE06-D3": -0.02}, "in_r²SCAN+rVV10": {"geometry": {"about": "A bond here is a distance within 0.4 Å of the sum of two covalent radii, or 0.3 Å with H.", "binding": "It is bonded to 1 W of the surface.", "bonds_to_the_surface": {"adsorbate F to surface W (which had bonds to 5 O)": {"ang": [1.91], "bond_index_ICOBI": [0.64]}}, "height_of_its_lowest_F_over_the_outermost_O_ang": -0.41, "largest_move_in_the_slab_but_for_H_ang": {"O": 0.36}, "shortest_distance_to_its_periodic_images_ang": 10.42}, "parts_of_the_energy_eV": {"straining_the_slab": 0.98, "joining_the_two_in_those_shapes": -2.67}, "rVV10's_term_within_the_whole_eV": -0.14, "bader_charges_e": {"net_on_the_adsorbate's_atoms": -0.66, "at_its_closest_bonds_before_and_after": {"surface W (which had bonds to 5 O)": [3.13, 3.25]}}, "shift_of_the_vacuum_level_on_adsorption_eV": 0.24, "moments_muB": {"free_adsorbate": 1.0, "clean_slab": 0.0, "slab_with_the_adsorbate": 1.0, "of_which_on_the_adsorbate_by_hirshfeld": 0.0, "largest_on_an_atom_of_the_slab": {"O": 0.08}}, "vibrations": {"about": "Harmonic and unscaled. The slab is fixed. Modes against the surface are rough, and those under 100 cm⁻¹ aren't listed.", "adsorbed_per_cm": [578, 217, 207], "change_of_zero_point_energy_on_adsorption_eV": 0.06}, "structure": {"about": "In Å, from the slab's nearest atom, with z along the outward normal.", "cell_ang": [[10.416, 0.0, 0.0], [-0.042, 10.416, 0.0], [0.0, 0.0, 33.0]], "adsorbate": ["F 0.49 -0.03 1.85"], "nearest_atoms_of_the_slab": ["W 0.00 0.00 0.00", "O 1.33 -1.41 -0.13", "O 1.33 1.32 -0.16", "O -1.25 -1.40 0.50", "O -1.32 1.25 0.46", "O 2.56 2.07 2.24", "O 2.13 -2.62 2.22", "W 2.64 2.47 0.61", "W 2.55 -2.60 0.59", "O -0.33 -0.07 -1.75", "O 3.93 -1.30 0.61"]}}, "orbital_levels_from_the_vacuum_eV": {"about": "A thin slab's edges differ from a thick crystal's, and may be those of either face. An empty level within 1.2 eV of the vacuum is left out.", "r²SCAN+rVV10": {"clean_slab_over_the_whole_zone": {"highest_filled": -8.24, "lowest_empty": -6.9}, "free_adsorbate": {"highest_filled": -10.74, "lowest_empty": -8.07}, "clean_slab_on_the_mesh": {"highest_filled": -8.37, "lowest_empty": -6.31}, "with_the_adsorbate_on_the_mesh": {"highest_filled": -8.62, "lowest_empty": -8.59, "shares_of_those_on_the_adsorbate": [0.0, 0.0]}}, "HSE06": {"clean_slab_over_the_whole_zone": {"highest_filled": -8.99, "lowest_empty": -6.78}, "free_adsorbate": {"highest_filled": -12.13, "lowest_empty": -7.11}, "clean_slab_on_the_mesh": {"highest_filled": -9.12, "lowest_empty": -6.17}, "with_the_adsorbate_on_the_mesh": {"highest_filled": -9.3, "lowest_empty": -8.96, "shares_of_those_on_the_adsorbate": [0.0, 0.0]}}}, "notes_on_the_results": {"doubts": ["In HSE06, the DFT code gave the warning gap_may_close for the slab with the adsorbate.", "Its unpaired spin is spread over the slab in r²SCAN+rVV10. A self-trapped state, which could be lower, above all in a hybrid, wasn't searched for.", "With the adsorbate the slab has little or no gap in r²SCAN+rVV10, so the energy may depend more than usual on the cell, the mesh and the functional."]}, "runs_below": "They are those on the slab with its adsorbate, and any that ran out of memory. The references' had like inputs, and are left out with their warnings. The first steps were stopped after six on purpose, which the DFT code can call a failure.", "run_times": ["search for poses with the learned potential PET-MAD-S 1.6.0 and D3 (129 atoms): 669 s on 16 vCPUs (AMD EPYC).", "r²SCAN+rVV10 first steps from several poses in the DFT code (129 atoms): 1,141 s on 16 vCPUs (AMD EPYC).", "r²SCAN+rVV10 relaxation, 2 runs (129 atoms): 194 to 227 s each on 16 vCPUs (AMD EPYC).", "r²SCAN+rVV10 forces at displaced structures, for vibrations, in the DFT code (129 atoms): 501 s on 16 vCPUs (AMD EPYC).", "r²SCAN+rVV10 single point (129 atoms): 589 s on 16 vCPUs (AMD EPYC).", "rev-vdW-DF2 and RPBE single points (129 atoms): 590 s on 16 vCPUs (Intel Xeon).", "run in the DFT code that needed more memory: 3,348 s on 16 vCPUs (Intel Xeon).", "HSE06 single point (129 atoms): 1,507 s on 32 vCPUs (Intel Xeon).", "r²SCAN+rVV10 single point (129 atoms): 1,176 s on 32 vCPUs (Intel Xeon)."]}